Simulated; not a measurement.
{"formula": "NaGeBr3", "space_group": "R3c", "property": "spin–orbit splittings at the band edges", "method": {"name": "r²SCAN with spin–orbit coupling", "program": "dft", "known_error": "In our tests on 11 semiconductors with no atom heavier than tellurium, r²SCAN's split-off energies were typically 5% under the measured ones (in Carrier and Wei, arXiv:cond-mat/0403409), while its gaps are usually too narrow, and its spin splittings have had only one test against measurement (Sakano et al., arXiv:1205.3005)."}, "notes": ["The bands, and so the gap, were made self-consistent with spin–orbit coupling, with no atom moved.", "Coordinates of k are in the reciprocal axes of the conventional cell.", "The remaining notes are on the crystal's structure and ground state.", "The gap of a halide in r²SCAN+rVV10 is typically 25 to 35% too narrow, by our tests."], "caution": "The crystal's structure or ground state is in some doubt; see the notes after the results.", "structure": {"cell": {"a": 7.044, "c": 20.654}, "sites": [["Na", "6a", 0, 0, 0], ["Ge", "6a", 0, 0, 0.1947], ["Br", "18b", 0.0095, 0.3571, 0.4228]], "relaxed_in": "r²SCAN+rVV10", "starting_structure": "a calculated one from the Alexandria database"}, "values": {"r²SCAN_gap_without_the_coupling_eV": 2.35, "r²SCAN_gap_with_the_coupling_eV": 2.32, "valence_top_at": "Γ", "conduction_bottom_at": "zone-boundary point k = (0, 0.5, 1)", "valence_spin_splitting_meV": 0, "valence_spin_splitting_coefficient_α_eV_Å": "under 0.05", "conduction_spin_splitting_meV": 0, "conduction_spin_splitting_coefficient_α_eV_Å": "under 0.05"}, "ground_state": {"method": "r²SCAN+rVV10", "program": "dft", "energy_above_hull_meV_per_atom": 19, "magnetic_order": "none"}, "notes_on_the_results": {"notes": ["Without the coupling, neither edge is a threefold level that lies clear of the other bands, so no split-off energy is given.", "Spins at the valence edge: the band's two branches lie within 1 meV of each other. Near Γ they have no splitting that is linear in k, or one with a coefficient under 0.05 eV Å. The fit gives about 0.038, which is too small to be resolved here.", "Spins at the conduction edge: the band's two branches lie within 1 meV of each other. Near the zone-boundary point k = (0, 0.5, 1) they have no splitting that is linear in k, or one with a coefficient under 0.05 eV Å. The fit gives about 0.043, which is too small to be resolved here.", "The remaining notes are on the crystal's structure and ground state.", "Another structure of this formula, one built by analogy with a form of RbGeBr₃, in space group Pna2_1, lies 12 meV per atom below the crystal."]}, "run_times": {"this_property": ["r²SCAN single point, 2 runs (10 atoms): 13 s (50 k-points) and 29 s (162 k-points) on 4 vCPUs (Intel Xeon).", "r²SCAN single point with band energies, 2 runs (10 atoms, 50 k-points): 19 s (bands at 9 k-points) and 22 s (bands at 29 k-points) on 4 vCPUs (Intel Xeon).", "r²SCAN+SOC single point with band energies (10 atoms, 50 k-points, with a search for the band edges over many further k-points): 29 s on 16 vCPUs (Intel Xeon).", "Together these used 13 vCPU-minutes."]}}